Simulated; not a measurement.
{"formula": "La12Ni6Zn", "space_group": "Im-3", "property": "optical response and colour of a metal", "method": {"name": "r²SCAN", "program": "dft", "known_error": "In our tests on 21 metals, its reflectance near 633 nm missed the measured one by 4 percentage points in the median, but by 19 to 28 in copper, TiN and AuAl₂, and in an earlier test by 38 in VN."}, "notes": ["The spectrum is that of independent particles, without local fields or spin–orbit coupling. The free electrons' damping isn't calculated, but taken as 0.1 eV. The transitions between bands are smeared by 0.1 eV, and their lifetimes, which would smooth peaks and dips, are left out.", "A reflectance is a flat surface's at normal incidence, and the colour is that of its mirror reflection in daylight. They and ε are means over polarisations. The film is free-standing and has that mean ε, and the sunlight is AM1.5G. The sphere is far smaller than the wavelength, and a value for a range is a mean over photon energy.", "r²SCAN misplaces the f levels of La, so the transitions from or to them are unreliable.", "The lowest plasmon is taken as the first energy at which ε₁ rises through zero with an ε₂ under 2, or under 5 if that zero is sharp. The strongest peak of energy loss can lie far higher. Over 8 eV ε₁ often grazes zero, so the plasmon can be many eV wide, and another zero could have counted. Its energy hasn't been tested against measurement."], "values": {"unscreened_plasma_energy_of_free_electrons_eV": 2.2, "lowest_plasmon_eV": 10.76, "interband_onset_eV": null, "reflectance_percent": {"450 nm": 53, "550 nm": 58, "633 nm": 62, "650 nm": 63}, "permittivity_at_633_nm": {"ε1": -7.7, "ε2": 17}, "interband_ε2": {"0.5 eV": 93, "0.75 eV": 67, "1 eV": 54, "1.25 eV": 37, "1.5 eV": 28, "2 eV": 16, "3 eV": 12, "5 eV": 6.0}, "plasmonic_quality_−ε1/ε2_at_633_nm": 0.46, "colour_CIELAB": {"L*": 81, "a*": 0, "b*": 5, "C*": 5}, "sunlight_absorbed_by_an_opaque_piece_percent": 36, "daylight_through_a_10_nm_film_percent": 27, "absorption_of_a_small_sphere_in_water_um2_per_um3": {"400 to 700 nm": 19, "700 to 1350 nm": 4.3}, "mean_interband_ε2_from_800_to_2500_nm": 53}, "structure": {"cell": {"a": 10.156}, "sites": [["La", "24g", 0, 0.1821, 0.3095], ["Ni", "12e", 0.1266, 0, 0.5], ["Zn", "2a", 0, 0, 0]], "relaxed_in": "r²SCAN", "starting_structure": "a calculated one from the Alexandria database"}, "ground_state": {"method": "r²SCAN", "program": "dft", "energy_above_hull_meV_per_atom": 0, "magnetic_order": "none"}, "notes_on_the_results": {"notes": ["With the transitions between bands, the lowest plasmon lies at 10.76 eV, where the mean ε₁ rises through zero and ε₂, with the free electrons' part, is 0.76.", "The mean ε₂ of the transitions between bands is already over 1 at 0.3 eV, the lowest energy that is looked at, so no onset is given. A clear window, in which it stays under 1 just above the plasmon, is looked for only where the plasmon lies under 5 eV.", "The absorption of a small sphere of it in water has no strong, clear peak between 0.5 and 5 eV, but rises to 89 μm² per μm³ by 5 eV. The sphere's plasmon needs ε₁ near −3.5 and a small ε₂."]}, "run_times": {"this_property": ["r²SCAN single point with independent-particle optics (19 atoms, 5×5×5 k-mesh, 444 bands, k·p interpolation between the k-points): 3.8 min on 4 vCPUs (AMD EPYC)."]}}